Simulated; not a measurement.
{"formula": "Hf4V3Mn5", "space_group": "Amm2", "property": "relaxed structure and formation energy", "method": {"name": "r²SCAN", "program": "dft", "known_error": "On magnetic metals in our tests, it missed measured formation enthalpies by 0.08 eV per atom and volumes by 2% on average. Its competing phases and elements may have used any of our builds. Put on one zero, their energies agreed within 0.13 meV per atom in nine of ten, but about one magnetic run in fifty ended in another state."}, "notes": ["A learned potential took the relaxation's first steps, and DFT finished it. No distortion of lower symmetry was looked for, except any that an order of spins or orbitals brings, so the crystal may be unstable against one.", "The values with spin–orbit coupling rest on a further run, with no atom moved and the spins started along c. All the others leave it out.", "The hull is built from a list of measured and predicted phases of these elements, in the same method. Most of those were relaxed by a learned potential and then loosely by DFT, which in a few left the potential's cell as it was.", "In our tests the cohesive energies of 22 transition metals missed by 0.4 eV per atom on average, and a compound carries its elements' errors in proportion.", "The states at the Fermi level are averaged over about 0.1 eV.", "A label such as Hf1 counts that element's sites, in the structure's order.", "The formation energy is relative to hcp Hf, bcc V and antiferromagnetic δ-Mn (lower in r²SCAN than its usual form).", "Our list of phases has no other structure of this formula, so none was compared.", "r²SCAN can give a metal moments that are too large, or that the real one lacks, and can choose the wrong order."], "values": {"formation_energy_eV_per_atom": -0.174, "energy_above_hull_meV_per_atom": 15, "cohesive_energy_eV_per_atom": 4.81, "band_gap_eV": 0.0, "states_at_fermi_level_per_eV_per_atom": 0.55, "unenhanced_sommerfeld_coefficient_mJ_per_K2_per_mol_of_atoms": 1.3, "density_g_per_cm3": 10.05, "volume_Å3_per_atom": 15.72, "magnetic_order": "ferrimagnetic", "kind_of_order_is_decided_in_this_method": true, "net_moment_μB_per_formula_unit": 4.51, "formation_energy_with_spin_orbit_eV_per_atom": -0.178, "band_gap_with_spin_orbit_eV": 0.0, "states_at_fermi_level_with_spin_orbit_per_eV_per_atom": 0.56, "dimensions_of_bonding": 3, "is_polar": true, "nearest_neighbours_Å": {"V–Mn": 2.46, "Hf–Mn": 2.86, "Hf–V": 2.92}, "neighbours": {"Hf1": "7 Mn at 2.86 to 3.02 Å, 5 V (1 at 3.01, 2 at 3.05 and 2 at 3.08 Å) and 4 Hf (1 at 3.09, 1 at 3.13 and 2 at 3.18 Å)", "Hf2": "4 V (1 at 2.92, 1 at 3.03 and 2 at 3.05 Å), 8 Mn at 2.93 to 3.02 Å and 4 Hf (1 at 2.96, 1 at 3.13 and 2 at 3.18 Å)", "V1": "4 Mn (2 at 2.54 and 2 at 2.64 Å), 2 V at 2.58 Å and 6 Hf (2 at 2.92 and 4 at 3.05 Å) [icosahedron]", "V2": "5 Mn (1 at 2.46, 2 at 2.49 and 2 at 2.57 Å), 1 V at 2.58 Å and 6 Hf at 3.01 to 3.08 Å [icosahedron]", "Mn1 and Mn3": "2 V at 2.46 to 2.49 Å, 4 Mn at 2.53 to 2.70 Å and 6 Hf at 2.86 to 3.02 Å [icosahedron]", "Mn2": "4 V (1 at 2.54, 2 at 2.57 and 1 at 2.64 Å), 2 Mn at 2.60 and 2.67 Å and 6 Hf (2 at 2.93, 2 at 3.01 and 2 at 3.02 Å) [icosahedron]"}, "lowest_mixture_of_other_formulas": [{"formula": "HfVMn", "space_group": "Imma", "share_of_atoms": 0.75, "formation_energy_eV_per_atom": -0.188, "structure_is_from": "OQMD"}, {"formula": "HfMn2", "space_group": "P6_3/mmc", "share_of_atoms": 0.25, "formation_energy_eV_per_atom": -0.192, "structure_is_from": "the Materials Project"}], "energy_above_that_mixture_meV_per_atom": 15}, "structure": {"cell": {"a": 8.017, "b": 5.268, "c": 8.933}, "sites": [["Hf", "4c", 0.1924, 0, 0], ["Hf", "4c", 0.3152, 0, 0.3328], ["V", "2a", 0, 0, 0.4963], ["V", "4c", 0.2579, 0, 0.6684], ["Mn", "2b", 0.5, 0, 0.8376], ["Mn", "4d", 0, 0.2466, 0.2516], ["Mn", "4e", 0.5, 0.2441, 0.0817]], "relaxed_in": "r²SCAN", "before_relaxation": {"source": "a guess, made by putting other elements into another crystal's structure, and relaxing or resizing it with learned potentials", "space_group": "Amm2", "cell": {"a": 8.165, "b": 5.24, "c": 8.911}, "sites": [["Hf", "4c", 0.189, 0, 0], ["Hf", "4c", 0.3148, 0, 0.3333], ["V", "2a", 0, 0, 0.4894], ["V", "4c", 0.2531, 0, 0.6683], ["Mn", "2b", 0.5, 0, 0.8373], ["Mn", "4d", 0, 0.2466, 0.253], ["Mn", "4e", 0.5, 0.2455, 0.083]]}}, "notes_on_the_results": {"notes": ["The relaxed crystal is itself among the listed phases, one built by analogy with a form of Ti₄V₃Mn₅."]}, "run_times": {"relaxation_and_ground_state": ["The learned potential PET-OMat, first guess at the structure, which DFT may not use (12 atoms): 9 s on 4 vCPUs (AMD EPYC).", "r²SCAN single point (12 atoms, 48 k-points, spin-polarised): 61 s on 4 vCPUs (AMD EPYC).", "r²SCAN single point (12 atoms, 240 k-points, spin-polarised, light settings): 5.7 min on 16 vCPUs (AMD EPYC).", "r²SCAN relaxation, 3 runs (12 atoms, spin-polarised): from 39 s (240 k-points, 6 steps) to 72 s (216 k-points, 6 steps) on 16 vCPUs (AMD EPYC), summing to 3.0 min.", "r²SCAN single point (12 atoms, 256 k-points, light settings): 25 s on 4 vCPUs (AMD EPYC).", "r²SCAN single point, 66 runs (spin-polarised): from 16 s (12 atoms, 256 k-points, light settings) to 74 s (12 atoms, 480 k-points) on 16 vCPUs (AMD EPYC), summing to 38 min.", "r²SCAN single point with band energies (12 atoms, 480 k-points, bands at 222 k-points, spin-polarised): 88 s on 16 vCPUs (AMD EPYC).", "r²SCAN single point with density of states (12 atoms, 108 k-points, 864-point k-mesh for the density of states, spin-polarised): 28 s on 16 vCPUs (AMD EPYC).", "r²SCAN+SOC single point with density of states (12 atoms, 108 k-points, 864-point k-mesh for the density of states): 87 s on 16 vCPUs (AMD EPYC).", "Together these used 13 vCPU-hours."]}}